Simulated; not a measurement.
{"formula": "Mg8In3Bi2", "space_group": "Cmmm", "property": "relaxed structure and formation energy", "method": {"name": "r²SCAN", "program": "our DFT code", "known_error": "On alloys and other crystals with few anions or none in our tests, it missed measured formation enthalpies by 0.05 eV per atom and volumes by 1.5% on average. Its competing phases and elements may have used any of our builds. Put on one zero, their energies agreed within 0.13 meV per atom in nine of ten, but about one magnetic run in fifty ended in another state."}, "notes": ["A learned potential took the relaxation's first steps, and DFT finished it. No distortion of lower symmetry was looked for, except any that an order of spins or orbitals brings, so the crystal may be unstable against one.", "The values with spin–orbit coupling rest on a further run, with no atom moved. All the others leave it out. In our tests on six compounds, our DFT code and VASP differed by 0.01 eV per atom on average in the coupling's effect on the formation energy.", "The hull is built from a list of measured and predicted phases of these elements, in the same method. Most of those were relaxed by a learned potential and then loosely by DFT, which in a few left the potential's cell as it was.", "Without spin–orbit coupling, which lowers free atoms of Tl, Pb, Bi and Po, the cohesive energy is too high.", "The states at the Fermi level are averaged over about 0.1 eV.", "A label such as Mg1 counts that element's sites, in the structure's order.", "The formation energy is relative to hcp Mg, tetragonal In and rhombohedral Bi.", "Our list of phases has no other structure of this formula, so none was compared."], "structure": {"cell": {"a": 9.674, "b": 15.15, "c": 4.679}, "sites": [["Mg", "4i", 0, 0.107, 0], ["Mg", "4i", 0, 0.3709, 0], ["Mg", "8q", 0.249, 0.3792, 0.5], ["In", "2c", 0.5, 0, 0.5], ["In", "4g", 0.253, 0, 0], ["Bi", "4j", 0, 0.2382, 0.5]], "relaxed_in": "r²SCAN", "before_relaxation": {"source": "a calculated one from the Alexandria database", "space_group": "Cmmm", "cell": {"a": 9.682, "b": 15.546, "c": 4.695}, "sites": [["Mg", "4i", 0, 0.1083, 0], ["Mg", "4i", 0, 0.3701, 0], ["Mg", "8q", 0.2497, 0.3775, 0.5], ["In", "2c", 0.5, 0, 0.5], ["In", "4g", 0.2538, 0, 0], ["Bi", "4j", 0, 0.2404, 0.5]]}}, "values": {"formation_energy_eV_per_atom": -0.126, "energy_above_hull_meV_per_atom": 79, "cohesive_energy_eV_per_atom": 2.08, "band_gap_eV": 0.0, "states_at_fermi_level_per_eV_per_atom": 0.32, "unenhanced_sommerfeld_coefficient_mJ_per_K2_per_mol_of_atoms": 0.75, "density_g_per_cm3": 4.63, "volume_Å3_per_atom": 26.37, "magnetic_order": "none", "formation_energy_with_spin_orbit_eV_per_atom": -0.115, "band_gap_with_spin_orbit_eV": 0.0, "states_at_fermi_level_with_spin_orbit_per_eV_per_atom": 0.32, "dimensions_of_bonding": 3, "is_polar": false, "nearest_neighbours_Å": {"Mg–In": 2.94, "Mg–Bi": 3.01}, "neighbours": {"Mg1": "2 In at 2.94 Å, 2 Bi at 3.07 Å and 5 Mg (1 at 3.24 and 4 at 3.38 Å)", "Mg2": "4 In (2 at 3.05 and 2 at 3.09 Å), 2 Bi at 3.08 Å and 4 Mg at 3.36 Å", "Mg3": "3 In (2 at 2.97 and 1 at 3.02 Å), 2 Bi at 3.01 and 3.22 Å and 4 Mg (2 at 3.36 and 2 at 3.38 Å)", "In1": "8 Mg (4 at 3.02 and 4 at 3.05 Å) and 4 In at 3.34 Å [distorted cuboctahedron]", "In2": "8 Mg (2 at 2.94, 4 at 2.97 and 2 at 3.09 Å) and 2 In at 3.34 Å", "Bi": "8 Mg at 3.01 to 3.22 Å [cube]"}, "shortest_distances_of_other_pairs_Å": {"In–Bi": 3.97}, "lowest_mixture_of_other_formulas": [{"formula": "Mg2In", "space_group": "P-62m", "share_of_atoms": 0.462, "formation_energy_eV_per_atom": -0.13, "structure_is_from": "the Materials Project"}, {"formula": "Mg3Bi2", "space_group": "Ia-3", "share_of_atoms": 0.385, "formation_energy_eV_per_atom": -0.324, "structure_is_from": "the Materials Project"}, {"formula": "MgIn", "space_group": "P4/mmm", "share_of_atoms": 0.154, "formation_energy_eV_per_atom": -0.136, "structure_is_from": "the Materials Project"}], "energy_above_that_mixture_meV_per_atom": 79}, "notes_on_the_results": {"notes": ["No moments survive from a start with parallel spins."]}, "run_times": {"relaxation_and_ground_state": ["The learned potential PET-MAD, first guess at the structure, which DFT may not use (13 atoms): 11 s on 4 vCPUs (AMD EPYC).", "Our DFT code, r²SCAN single point, 3 runs (13 atoms): from 9 s (96 k-points, light settings) to 28 s (32 k-points, spin-polarised) on 4 vCPUs, summing to 51 s.", "Our DFT code, r²SCAN single point (13 atoms, 256 k-points): 8 s on 16 vCPUs (AMD EPYC).", "Our DFT code, r²SCAN relaxation (13 atoms, 120 k-points, 5 steps): 14 s on 16 vCPUs (Intel Xeon).", "Our DFT code, r²SCAN single point with band energies (13 atoms, 144 k-points, bands at 124 k-points): 11 s on 16 vCPUs (AMD EPYC).", "Our DFT code, r²SCAN single point with density of states (13 atoms, 54 k-points, 432-point k-mesh for the density of states): 11 s on 16 vCPUs (Intel Xeon).", "Our DFT code, r²SCAN+SOC single point with density of states (13 atoms, 54 k-points, 432-point k-mesh for the density of states): 18 s on 16 vCPUs (Intel Xeon).", "Together these used 21 vCPU-minutes."]}}